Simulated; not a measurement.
{"formula": "TaN", "space_group": "Fm-3m", "property": "dilute substitutional solute", "of": {"solute": "Mg", "on_the_site_of": "Ta"}, "method": {"name": "r²SCAN supercell, relaxed in a fixed cell and corrected for its strain", "program": "dft", "known_error": "In pure non-magnetic metals, plain r²SCAN missed 22 measured heats of solution by 0.13 eV on average and up to 0.5, 32 changes of volume by 0.6 Å³ and up to 3.8, with transition metals' the worst, and 18 bindings with a vacancy by 0.07 eV and up to 0.2, and all three heats at saturation were 0.3 to 0.7 eV too high; no compound was checked."}, "notes": ["One atom of Mg took the place of one of Ta in a supercell of 54 atoms that repeats every 9.3 Å, and the atoms were relaxed in the fixed cell.", "No site between the atoms was calculated. Each relaxation kept its starting symmetry, so a lower form with less would have been missed. Zero-point motion and the entropy of vibrations are left out.", "The values leave out spin–orbit coupling."], "structure": {"cell": {"a": 4.396}, "sites": [["Ta", "4a", 0, 0, 0], ["N", "4b", 0.5, 0.5, 0.5]], "relaxed_in": "r²SCAN", "starting_structure": "a calculated one from the Materials Project"}, "values": {"replaces": "Ta", "heat_of_solution_from_its_element_eV": -2.63, "chemical_potential_of_the_replaced_atom_for_that_heat_from_its_element_eV": -0.6, "heat_of_solution_at_saturation_eV": -1.1, "change_of_volume_Å3_per_solute_atom": -3.6, "strongest_binding_with_a_neighbouring_vacancy_that_is_not_rare_at_that_chemical_potential_eV": null}, "ground_state": {"method": "r²SCAN", "program": "dft", "energy_above_hull_meV_per_atom": 397, "magnetic_order": "none"}, "notes_on_the_results": {"notes": ["With a vacancy of N at 2.20 Å, a check fails. The crystal itself has a lower form, into which the defect lets it relax. With the atom put back, the supercell of 54 atoms relaxes to 41 meV per atom under the crystal, or 2.20 eV in all. There N has moved furthest, by 0.30 Å, and to within 0.1 Å the space group is I4mm. The electrons or holes that it frees crowd the bands of so small a supercell, which can make its energy far too high. So any figure below for the binding energy is only as calculated, and doesn't count as a value.", "Its heat of solution on Ta is −2.63 eV, counted from hcp Mg (space group P6_3/mmc), so dissolving it gives off heat. That is for the growth of the host that favours the solute most, with a chemical potential, counted from the element at 0 K, of −0.60 eV for Ta, in equilibrium with solid Ta₅N₆ from the Materials Project. At saturation the heat on Ta is −1.10 eV, with chemical potentials, counted from the elements at 0 K, of −1.53 eV for Mg and −0.60 eV for Ta, in equilibrium with solid MgTa₂N₃ from the Materials Project. With little or no cost even then, it may dissolve far beyond the dilute limit, or form a compound that isn't listed. The other elements' sites weren't calculated, and may be cheaper. The host lies 289 meV per atom above its competing phases, which set the chemical potentials. Its own atoms' are on average that much higher, and one element's may be several times that, which would shift the heats.", "Relaxing moves the nearest atoms: 6 N by 0.06 Å inwards on average. By the cell's stress and the host's bulk modulus, each atom of Mg would shrink the crystal by 3.6 Å³, or 34% of a mean atom's volume. For the fixed cell's strain, 0.02 eV has been taken off its energy there. No moment was put on the solute.", "Its binding energy with a vacancy of N at 2.20 Å is −3.74 eV, so they repel. There the Mg, which is on Ta, moves 0.12 Å towards the empty site. With other neighbours it is −1.41 eV for Ta at 3.11 Å. Each is counted from the solute and the vacancy in cells of their own, with every cell corrected for its strain. A lone vacancy takes −2.79 eV on N and −2.47 eV on Ta, in the growth for which the heat of solution is given. A kind that takes over 0.3 eV more than the cheapest is rare, and its binding doesn't count.", "With a vacancy of Ta at 3.11 Å, a check fails. The crystal itself has a lower form, into which the defect lets it relax. With the atom put back, the supercell of 54 atoms relaxes to 45 meV per atom under the crystal, or 2.43 eV in all. There Ta has moved furthest, by 0.28 Å, and to within 0.1 Å the space group is Imm2. The electrons or holes that it frees crowd the bands of so small a supercell, which can make its energy far too high. That bears on no value, but does on any figure above for that site or pair.", "The remaining notes are on the crystal's structure and ground state.", "The crystal lies 397 meV per atom above another structure of this formula, a measured one (COD 2106407) in space group P-62m."]}, "run_times": {"this_property": ["Choice of a supercell: 3 s on 16 vCPUs (Intel Xeon).", "r²SCAN single point, 4 runs: from 3 s (2 atoms, 21×21×21 k-mesh) to 43 s (54 atoms, 7×7×7 k-mesh) on 4 vCPUs, summing to 55 s.", "r²SCAN single point, 13 runs: from 12 s (53 atoms, 3×3×3 k-mesh, spin-polarised) to 1.8 min (54 atoms, 7×7×7 k-mesh) on 16 vCPUs (AMD EPYC), summing to 9.6 min.", "r²SCAN relaxation in a fixed cell, 10 runs (3×3×3 k-mesh): from 11 s (54 atoms, 5 steps) to 64 s (53 atoms, 12 steps) on 16 vCPUs, summing to 4.9 min.", "Together these used 3.9 vCPU-hours.", "Its runs, timed or not, include those on the perfect crystal, but not any shared ones behind its elements' energies and its competing phases."]}}